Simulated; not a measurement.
{"formula": "C6H6BFO2", "space_group": "P2_1/c", "property": "effective masses", "method": {"name": "r²SCAN+rVV10 without spin–orbit coupling or phonons, as the bare bands' conductivity masses, averaged over each edge's carriers at 300 K", "program": "The DFT code and BoltzTraP2 26.3.1"}, "notes": ["A carrier's mass is the harmonic mean over directions.", "The distance to the next band is the least at one k-point, among the states within 0.1 eV of the edge.", "Values are capped at 50 mₑ. A heavier mass is only rough, and the interpolation's noise can make it far too light.", "Coordinates of k are in the reciprocal axes of the conventional cell.", "The remaining notes are on the crystal's structure and ground state.", "In a crystal of molecules, the gap in r²SCAN+rVV10 was typically 35 to 45% narrower than by G₀W₀ in our tests."], "structure": {"cell": {"a": 5.496, "b": 5.002, "c": 21.31, "beta": 87.34}, "sites": [["C", "4e", 0.018, -0.0009, 0.3894], ["C", "4e", 0.0187, 0.1903, 0.3414], ["C", "4e", 0.1536, 0.6837, 0.2043], ["C", "4e", 0.1612, 0.2004, 0.6094], ["C", "4e", 0.3335, 0.4884, 0.2025], ["C", "4e", 0.3321, 0.1988, 0.6548], ["H", "4e", 0.1469, 0.6697, 0.7419], ["H", "4e", 0.1574, 0.1556, 0.8389], ["H", "4e", 0.1682, 0.1459, 0.0735], ["H", "4e", 0.295, 0.1072, 0.9429], ["H", "4e", 0.3912, 0.7239, -0.0005], ["H", "4e", 0.4701, 0.4791, 0.2374], ["B", "4e", 0.2159, -0.0033, 0.4398], ["O", "4e", 0.2614, 0.7387, 0.9695], ["O", "4e", 0.3497, 0.2163, 0.4554], ["F", "4e", 0.4935, 0.6094, 0.3467]], "relaxed_in": "r²SCAN+rVV10", "starting_structure": "a measured one from the Crystallography Open Database"}, "values": {"electron_mass_mₑ": 5.8, "electron_masses_by_direction_mₑ": {"along b": 3.4, "at 3° from a": 6.0, "at 3° from the normal to the ab plane": 17}, "electron_density_of_states_mass_mₑ": 8.6, "effective_density_of_conduction_states_at_300_K_per_cm3": 6.3e+20, "conduction_bottom_at": "near k = (0, 0.41, 0)", "distance_to_the_next_conduction_band_eV": 0.0, "hole_mass_mₑ": 4.5, "hole_masses_by_direction_mₑ": {"along b": 1.8, "along a": 9.8, "normal to the ab plane": "over 50"}, "hole_density_of_states_mass_mₑ": 9.2, "effective_density_of_valence_states_at_300_K_per_cm3": 7e+20, "valence_top_at": "near k = (0.5, 0.45, 0)", "distance_to_the_next_valence_band_eV": 0.0}, "ground_state": {"method": "r²SCAN+rVV10", "program": "dft", "energy_above_hull_meV_per_atom": 225, "magnetic_order": "none"}, "notes_on_the_results": {"notes": ["The conduction band comes within 0.02 eV of its bottom at a point near k = (0.5, 0.45, 0) too.", "Holes, whose edge lies at a point near k = (0.5, 0.45, 0): 1.79 mₑ along b, 9.82 along a and 100 normal to the ab plane, with a harmonic mean of 4.48. Their density-of-states mass, with all bands and valleys, is 9.21 mₑ. Two bands meet at the edge, to within 5 meV.", "The remaining notes are on the crystal's structure and ground state.", "Its volume ends 10% smaller than in the measured structure from which it began. The calculation leaves out thermal and zero-point expansion."], "on_the_method": {"known_error": "We have no test on crystals of molecules or on bands as narrow as its electrons' and holes', whose masses depend strongly on the functional, and whose real carriers often hop as small polarons."}}, "run_times": {"this_property": ["r²SCAN+rVV10 single point with band energies, 7 runs (64 atoms, 18 k-points): from 11 s (bands at 2 k-points) to 50 s (bands at 320 k-points) on 16 vCPUs, summing to 3.3 min.", "BoltzTraP2, band interpolation and Boltzmann transport (64 atoms, 9 bands, 438 irreducible k-points): 15 s on 4 vCPUs (Intel Xeon).", "Together these used 54 vCPU-minutes."]}}